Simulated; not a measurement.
{"formula": "C2H4CuN8O2", "space_group": "P-1", "property": "orbital make-up of the electronic states", "method": {"name": "r²SCAN+rVV10, with Löwdin's projections of the states", "program": "our DFT code", "known_error": "In our tests on 61 crystals, our DFT code and VASP agreed within 0.05 eV on a centre and 1 point on a share nine times in ten, but another choice of orbitals often changes a share by 10 to 60% of itself, and typically moves a centre by 0.1 eV, or by 0.3 for an early metal's d and 0.7 for a metal's p."}, "notes": ["Our DFT code projects the states on free atoms' orbitals, made orthogonal by Löwdin's method, and our own script averages over energy, so counts and shares are approximate.", "A shell's centre is the mean energy of the middle 80% of its filled states, over all its element's atoms, and its marks are the means around their 10% and 90% points. Its count includes its share of the bonds, so a formally empty shell has one too.", "Energies are from the valence-band top, and states are counted down to −12 eV. A shell may have gaps between its marks, so its centre is a mean and needn't be a level. Weight in a distant band can pull a mark far out, and the centre too.", "The shares of the highest filled and the lowest empty state are means over any states that are degenerate with them. Those within 0.3 eV can differ, since a flatter band nearby can outweigh that state.", "The rest of the states lies in shells that aren't named, such as most elements' outer s, or in no orbital, as between the atoms. Most metals' empty p shells aren't projected on, so their neighbours' counts and shares take in part of that weight.", "The remaining notes are on the crystal's structure and ground state.", "r²SCAN binds monovalent Cu in oxides too weakly against divalent Cu and the metal, by about 0.1 eV for each Cu atom in our test against measurement. So it makes Cu₂O unstable against CuO and Cu, though the real one is stable.", "Without a U, the gap in r²SCAN+rVV10 of a compound with moments on an open d shell can be several times too narrow.", "r²SCAN+rVV10 can choose the wrong magnetic order, or give one to a crystal that really has none."], "caution": "Some of these results are doubtful; see the notes after them.", "values": {"filled_shells": {"Cu 3d": {"electrons_per_atom": 9.2, "centre_eV": -2.1, "lower_mark_eV": -4.6, "upper_mark_eV": -0.5}, "C 2p": {"electrons_per_atom": 2.3, "centre_eV": -6.05, "lower_mark_eV": -11.3, "upper_mark_eV": -1.4}, "O 2p": {"electrons_per_atom": 5.1, "centre_eV": -4.75, "lower_mark_eV": -8.4, "upper_mark_eV": -1.6}, "N 2p": {"electrons_per_atom": 3.2, "centre_eV": -4.4, "lower_mark_eV": -9.9, "upper_mark_eV": -1.4}, "H 1s": {"electrons_per_atom": 0.4, "centre_eV": -7.74, "lower_mark_eV": -8.9, "upper_mark_eV": -4.3}}, "shares_within_0.3_eV_of_the_valence_band_top_percent": {"Cu 3d": 66, "N 2p": 21, "O 2p": 2, "C 2p": 1, "the rest": 9}, "shares_within_0.3_eV_of_the_conduction_band_bottom_percent": {"Cu 3d": 65, "O 2p": 13, "N 2p": 11, "the rest": 9}, "shares_of_the_highest_filled_state_percent": {"Cu 3d": 64, "N 2p": 20, "O 2p": 3, "C 2p": 1, "the rest": 12}, "shares_of_the_lowest_empty_state_percent": {"Cu 3d": 67, "O 2p": 12, "N 2p": 10, "H 1s": 1, "the rest": 10}, "other_spins_edge_below_the_valence_band_top_eV": 0.4, "other_spins_edge_above_the_conduction_band_bottom_eV": 2.38, "top_and_bottom_have_opposite_spins": false}, "structure": {"cell": {"a": 7.23, "b": 7.407, "c": 7.354, "alpha": 119.35, "beta": 107.62, "gamma": 91.53}, "sites": [["Cu", "2i", 0.1827, 0.4511, 0.2217], ["C", "2i", 0.4014, 0.2424, 0.6339], ["C", "2i", 0.439, 0.7373, 0.1786], ["O", "2i", 0.1816, 0.1956, 0.9477], ["O", "2i", 0.1733, 0.7096, 0.4812], ["N", "2i", 0.1511, 0.1209, 0.3361], ["N", "2i", 0.1504, 0.6421, 0.9325], ["N", "2i", 0.2411, 0.3075, 0.3925], ["N", "2i", 0.2494, 0.0762, 0.4875], ["N", "2i", 0.2567, 0.6238, 0.103], ["N", "2i", 0.2634, 0.7617, 0.9069], ["N", "2i", 0.3992, 0.3888, 0.5786], ["N", "2i", 0.4462, 0.8246, 0.0595], ["H", "2i", 0.0731, 0.0694, 0.8686], ["H", "2i", 0.1992, 0.8462, 0.4889], ["H", "2i", 0.2164, 0.7324, 0.6328], ["H", "2i", 0.3101, 0.1523, -0.0441]], "relaxed_in": "r²SCAN+rVV10", "starting_structure": "a measured one from the Crystallography Open Database"}, "ground_state": {"method": "r²SCAN+rVV10", "program": "our DFT code", "energy_above_hull_meV_per_atom": 280, "magnetic_order": "ferromagnetic", "kind_of_order_is_decided_in_this_method": false}, "notes_on_the_results": {"notes": ["What a shell has below the lowest energy that is counted, as in the 2s bands of N, O and F, is left out, so its count can be short. That limit may run through a band here, so the marks and centres of C 2p may depend on it.", "The remaining notes are on the crystal's structure and ground state.", "The magnetic order is undecided, since the lowest states are too close to rank with confidence.", "The gap depends on the order: in r²SCAN+rVV10 and on the same k-points, another state, with opposed spins and no net moment, has a gap that is 0.09 eV wider."]}, "run_times": {"this_property": ["Our DFT code, r²SCAN+rVV10 single point with density of states (34 atoms, 80 k-points, 810-point k-mesh for the density of states, spin-polarised): 3.1 min on 16 vCPUs (AMD EPYC)."]}}